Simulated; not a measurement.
{"title": "Selective deposition: SiH₃(NSi₂H₆) [trisilylamine] on a layer of the inhibitor SiMe₃(NMe₂) [(dimethylamino)trimethylsilane] on bare W(110)", "layer": {"each_molecule_binds_by": "SiMe₃(NMe₂) → SiC₅H₁₄N* + ½ H₂", "molecules_in_the_full_cell": 3, "molecules_per_nm2": 2.0, "note": "The layer is taken as given here, whether or not it would form and last at a process's temperature."}, "notation": "A star marks what is bound to the surface, and an inhibitor's group is written as its formula in square brackets.", "series": [{"series": "Selective deposition: SiH₃(NSi₂H₆) [trisilylamine] on a layer of SiMe₃(NMe₂) [(dimethylamino)trimethylsilane] on each surface", "what_changes": "the surface"}, {"series": "Selective deposition: each precursor on a layer of SiMe₃(NMe₂) [(dimethylamino)trimethylsilane] on bare W(110)", "what_changes": "the precursor"}, {"series": "Selective deposition: SiH₃(NSi₂H₆) [trisilylamine] on a layer of each inhibitor on bare W(110)", "what_changes": "the inhibitor"}], "method": {"slab": "The slab was cut from the bulk crystal, with 4 atomic layers. The lowest 2 are held at the bulk's places. Its pattern was then repeated in a wider cell. Learned potentials proposed the layer's packing. For this record DFT relaxed all but the 42 held atoms of the slab's 147 (W₈₄Si₃C₁₅H₄₂N₃), in a periodic cell of 12.94 by 12.94 Å at 118° (1.48 nm²) that is 27.5 Å high. Those atoms and that height are the full layer's.", "dft": "Plane-wave PAW DFT, with a cutoff of 510 eV (around which the plane waves fade out), a 2×2 mesh of k-points shifted from Γ by 0.5 and 0.5 of a step, Gaussian smearing of 0.2 eV and a dipole correction. Each gas is one molecule in a box, at the same cutoff. Structures were converged on r²SCAN+rVV10's own forces, to 0.05 eV/Å, or at worst 0.1, unless a doubt says otherwise, by our optimiser, in which a learned potential only chooses the next point. Each energy is then a single point with a search for lower electronic states, magnetic ones included. The values in optB88-vdW and rev-vdW-DF2 are such single points on r²SCAN+rVV10's structures, and not those methods' own minima or saddles.", "search": "The structures were proposed by the potential PET-MAD (PET-MAD-S 1.6, learned from r²SCAN without spin), with D3(BJ) added. For binding, the whole precursor was dropped on the layer from up to 32 starts, and the lowest were briefly annealed with the layer. A reaction's own start counts as bound too, unless the potential's way in to it has a hump that would hinder it. A lower start behind such a hump is noted, or listed as a reaction if it binds by over 1.8 eV. Each search's energies count from the lowest, in DFT, of a few forms of the layer alone, among them any lower one that it had itself made. These reactions were searched, unless a note says otherwise: the sort that is fastest on the clean face and up to two others, at the roomiest places that the layer leaves, and the likeliest of a few sorts of attack on the inhibitor. For each, the precursor was lowered into the layer from up to 32 starts, held with its bonds half made, and annealed. The lowest structures were climbed to saddles, or scanned along those bonds. Where the top was low, the precursor was also drawn back out by stages, to look for a higher point on its way in. DFT then converged the best path's top and its products, but didn't follow the path between them. A saddle has a negative curvature in DFT along the reacting bonds, and may have soft unstable motions besides. Where none was reached, the top is a structure that springs held, without the springs' energy, which can lie above or below the true saddle. Where the way in has a top too, the values are for the one whose free energy at 500 K is estimated to be higher, and each rate takes whichever is higher by its own method and temperature. A second learned potential also annealed some of the best structures, and its structure is used where DFT found that clearly lower. A lower pose or path, or another reaction altogether, may exist.", "states": "All of these are r²SCAN+rVV10's, unless a key names another method. An atom's number is its place in the cell, and a bonded neighbour is any atom within about 1.3 times the sum of the covalent radii, which at a saddle can be a mere contact. Energies count from the surface before the step, with any arriving gas far away. The dipole is the whole cell's, and is positive where its positive end is on top. The room above a site is the mean distance to the inhibitors' nearest heavy atom from points 1.5, 3 and 4.5 Å above it, each counted up to 6 Å. Positions are those of the precursor and the atoms that hold it, with the vacuum along +z.", "rates": "Rates are by transition-state theory, from each named method's energies on r²SCAN+rVV10's structures, with a value for each temperature. The spread is the range of the methods' logarithms. rev-vdW-DF2 and optB88-vdW are close kin, so their agreement shows little. Gases are ideal, with their translation, rigid rotation, symmetry number and spin. Vibrations from the clean face are r²SCAN+rVV10's harmonic ones for the same sort of state without the inhibitor, so they leave out any entropy that crowding takes. Estimated vibrations come from a rule of ours, which turns a gas's rigid motions into soft vibrations and is fitted to calculated ones, so their prefactors are only typical ones. On 919 calculated states, most of them outside that fit, it misses the free energy's thermal part by 12% on average (about 13-fold in a rate at 280 °C), and by far more with bulky ligands, so it's shifted to match a like calculated state where there is one. Every site is taken to cover 0.2 nm², to match the calculated one, to ignore its neighbours and to trap each molecule that strikes it while it's empty. Desorption follows from that by detailed balance. “At once” marks a constant over kT/h, about 10¹³ s⁻¹, where this theory fails and no spread is given. A reaction's rate is how fast an unreacted site is converted for good, if that were its only reaction. A product can fall back until its by-product leaves, or until a further step uses it up, which is assumed to take a second. Only the time that a site spends unreacted is counted, so a rate can exceed that step's. A reaction with no barrier, whose product lies below the bound molecule, is taken straight from the gas, with no wait as that molecule, so its rate is an upper limit. An H atom that splits off an arriving molecule on a metal is assumed not to return. The rate includes the wait for a molecule, so it can't exceed the collisions, and methods that all reach that limit may still differ on the barrier. Tunnelling, other conformers and a weakly bound molecule's free gliding are left out, so the spread isn't the whole error. These are single steps on an ideal face, and not rates of growth."}, "known_errors": ["This method's transition states missed our check against measurements: r²SCAN+rVV10 put 18 of 19, mostly of small molecules on silicon and metals, lower against the gas than experiments do, and was off by 0.38 eV on average (76% of their mean size, or 3.7 decades in a rate at 250 °C), and rev-vdW-DF2 by 0.30 eV (59%). A second check judged r²SCAN+rVV10's mean errors by pass marks that we fixed beforehand. Its measurements are mostly of small molecules, and its desorptions mostly of weakly bound ones, near 200 K. The 55 free-energy barriers to desorption from metals were 22% off, mostly too high, which passes, but is no better than guessing one value for all (rev-vdW-DF2 was 30% off, mostly too low, and misses). Without Au and Ag r²SCAN+rVV10's error is 32%, which would miss. The 31 on bare oxides and graphite were 18% off, which passes (rev-vdW-DF2 was 29% off, and misses). The 20 prefactors of desorption were 1.5 decades off, mostly too high, which only just passes, but is no better than guessing one value for all. The 16 free-energy barriers to a first reaction on metals were 26% off, mostly too low, which misses (rev-vdW-DF2 was 26% off, mostly too low, and misses). The 14 free-energy barriers to a layer's decomposition on metals were 51% off, mostly too high, which misses, and is no better than guessing one value for all (rev-vdW-DF2 was 50% off, and misses). The worst was four times too high, in a perfect layer that left its fragments no free site, and 3 more layers gave no value. The 10 chances that a precursor reacts at a collision were 4.2 decades off, too high in 8, which misses, and is no better than guessing one value for all (rev-vdW-DF2 was 4.0 decades off, too high in 8, and misses). About half of those references are our estimates from the dose that saturates a face, whereas the calculation is for its best site. The 12 chances that H₂ or CH₄ reacts at a collision with a metal were 1.6 decades off, too high in 12, which passes (rev-vdW-DF2 was 1.0 decades off, too high in 10, and passes). The 43 full layers' densities were 27% off, which misses. On metals the outcome was right for 42 of 43 molecules that react on heating, and 18 of 27 that leave whole, which misses. Another 5 of its slowest cases hadn't ended. No rate was checked for a precursor of Mo, Ru or Hf, on a native oxide, or for any precursor on a layer.", "The layer is one packing in a small periodic cell, on an ideal slab, and a missing molecule repeats in every cell. A real layer has a range of gaps, and boundaries and dirt, and can spread aside to make room. A co-reactant can also change it, as by hydrolysing a silane's remaining ligands. So these numbers don't say whether a real film grows. No barrier in a layer has been checked against a measurement.", "Forty cases on layers were searched again, from another seed and with twice the effort. In r²SCAN+rVV10, 76 bound states moved by 0.06 eV on average (5% of the binding), and three were lower by 0.2 to 0.9 eV. 126 reactions' tops moved by 0.15 eV (13% of their mean distance from the gas's level): 12 were lower by 0.2 to 1.3 eV, and 14 higher by 0.2 to 1.0. So the fastest rate at 250 °C moved over a hundredfold on 17 of 75 faces. Both searches share their potentials and their rules for sites, and can miss the same path.", "Outside the rates, energies are electronic ones, extrapolated to no smearing, with no zero-point, thermal or entropy terms and no spin–orbit coupling. They hold for this slab and coverage, and the slab's size wasn't varied for this case.", "These are calculated steps on ideal slabs, and no forecast of whether or where a film grows, even where the methods agree. A rule that we built on such steps called 22 of 50 published cases of selective deposition rightly (44%), where always saying “no selectivity” gets 25."], "on_the_full_layer": {"the_layer_alone": {"room_above_the_roomiest_site_Å": 2.4, "work_function_eV": 2.84, "dipole_e_Å": 1.8}, "binding": {"doubts": ["Some of these results are doubtful; see the notes after them."], "value": {"quantity": "adsorption energy of the whole precursor, which is negative where it binds", "eV": {"r²SCAN+rVV10": -2.94, "optB88-vdW": -2.39, "rev-vdW-DF2": -2.44}, "agreement": "The slab's 3 methods with dispersion agree on the sign, and span 0.55 eV, or 19% of r²SCAN+rVV10's value."}, "held_by": "bonding of its Si to the face's W and bonding of its H to the face's W", "shortest_distances_Å": {"its Si to the face's W": 2.47}, "height_of_its_Si_above_the_undisturbed_layer's_highest_heavy_atom_Å": -3.0, "bader_charge_of_the_bound_molecule_e": -0.94, "notes_on_the_results": {"doubts": ["The search moved inhibitors by up to 2.7 Å across the face, and the energies include that. No barrier to those moves was calculated, so the layer may block more than this shows."]}}, "reactions": [{"sort": "scission of its Si–H bond", "equation": "SiH₃(NSi₂H₆) → SiH₂(NSi₂H₆)* + H*", "outcome": "DFT converged a saddle, which in the learned potential leads from the whole precursor to the products.", "doubts": ["Some of these results are doubtful; see the notes after them."], "values": [{"quantity": "energy of the saddle, from the layer and the gas apart", "eV": {"r²SCAN+rVV10": -2.92, "optB88-vdW": -2.38, "rev-vdW-DF2": -2.43}, "agreement": "The slab's 3 methods with dispersion agree on the sign, and span 0.54 eV, or 18% of r²SCAN+rVV10's value."}, {"quantity": "barrier, from the bound precursor to the saddle", "eV": {"r²SCAN+rVV10": 0.02, "optB88-vdW": 0.01, "rev-vdW-DF2": 0.01}, "agreement": "The slab's 3 methods with dispersion span 0.01 eV."}, {"quantity": "that top less the same reaction's on the clean face, each from its own reactants apart, in its own cell and at its own best site, which needn't be the same one", "eV": {"r²SCAN+rVV10": 4.0, "optB88-vdW": 2.98, "rev-vdW-DF2": 3.56}, "agreement": "The slab's 3 methods with dispersion agree on the sign, and span 1.02 eV, or 26% of r²SCAN+rVV10's value."}, {"quantity": "reaction energy with all the products on the surface, from the layer and the gas apart", "eV": {"r²SCAN+rVV10": -3.26, "optB88-vdW": -2.72, "rev-vdW-DF2": -2.76}, "agreement": "The slab's 3 methods with dispersion agree on the sign, and span 0.54 eV, or 17% of r²SCAN+rVV10's value."}], "states": [{"state": "the reaction's top", "energy_eV": -2.92, "lengths_Å": {"Si148–H149": 1.9, "Si148–W65": 2.62, "H149–W65": 3.04}, "height_of_its_Si_above_the_undisturbed_layer's_highest_heavy_atom_Å": -3.0, "bonded_neighbours_Å": {"W65": "H150 1.82, Si148 2.62, 10 W at 2.67 to 3.19", "Si148": "H151 1.70, H150 1.73, H149 1.90, N153 1.76, W82 2.45, W64 2.52, W65 2.62", "H149": "W82 1.80, Si148 1.90"}, "bader_charges_e": {"W65": 0.22, "Si148": 1.5, "H149": -0.45}, "work_function_eV": 2.99, "dipole_e_Å": 1.69}, {"state": "the products on the surface", "energy_eV": -3.26, "lengths_Å": {"Si148–H149": 3.21, "Si148–W65": 2.6, "H149–W65": 3.68}, "height_of_its_Si_above_the_undisturbed_layer's_highest_heavy_atom_Å": -3.0, "bonded_neighbours_Å": {"W65": "H150 1.81, Si148 2.60, 10 W at 2.68 to 3.19", "Si148": "H151 1.71, H150 1.76, N153 1.77, W82 2.44, W64 2.54, W65 2.60", "H149": "W66 1.91, W82 1.98, W78 2.04"}, "bader_charges_e": {"W65": 0.24, "Si148": 1.25, "H149": -0.5}, "work_function_eV": 3.05, "dipole_e_Å": 1.64}], "positions_Å": {"the reaction's top": "W64 2.34 3.77 12.67; W65 2.16 6.59 12.69; W82 -0.47 5.44 12.69; Si148 1.13 5.02 14.50; H149 -0.36 6.18 14.33; H150 2.07 6.48 14.50; H151 2.53 4.04 14.45; Si152 -0.49 4.85 17.11; N153 1.02 4.95 16.26; Si154 2.37 5.31 17.29; H155 -1.47 4.04 16.35; H156 -1.05 6.19 17.40; H157 -0.23 4.22 18.43; H158 2.78 4.13 18.11; H159 2.01 6.40 18.24; H160 3.52 5.74 16.48"}, "notes_on_the_results": {"doubts": ["The search moved inhibitors by up to 2.6 Å across the face, and the energies include that. No barrier to those moves was calculated, so the layer may block more than this shows."]}}], "not_searched": ["No further reaction was searched, since in the learned potential the precursor reacts freely with the face itself."], "rates": {"celsius": [150, 250, 350], "gas_pressure_Pa": 10, "log10_collisions_with_a_site_per_second": [4.4, 4.3, 4.3], "the_whole_molecule": {"vibrations": "estimated", "entropy_of_adsorption_J_per_mol_K_at_250_C_and_1_bar": -257, "desorption": {"log10_prefactor_per_second_at_250_C": 21.6, "arrhenius_activation_energy_eV_at_250_C": {"r²SCAN+rVV10": 2.91, "rev-vdW-DF2": 2.42, "optB88-vdW": 2.37}, "log10_rate_constant_per_second": {"r²SCAN+rVV10": [-13.2, -6.5, -2.0], "rev-vdW-DF2": [-7.2, -1.7, 2.0], "optB88-vdW": [-6.7, -1.3, 2.4], "spread": [6.5, 5.2, 4.4]}}, "log10_share_of_sites_taken_if_it_did_not_react": {"r²SCAN+rVV10": [0.0, 0.0, 0.0], "rev-vdW-DF2": [0.0, 0.0, 0.0], "optB88-vdW": [0.0, 0.0, 0.0], "spread": [0.0, 0.0, 0.0]}}, "reactions": [{"equation": "SiH₃(NSi₂H₆) → SiH₂(NSi₂H₆)* + H*", "note": "By r²SCAN+rVV10 at 350 °C its H could return within a second, so its rate holds only if that H is carried off.", "vibrations": "from the clean face and estimated", "over_its_transition_state_from_the_bound_molecule": {"log10_rate_constant_per_second": {"r²SCAN+rVV10": ["at once", "at once", "at once"], "rev-vdW-DF2": ["at once", "at once", "at once"], "optB88-vdW": ["at once", "at once", "at once"]}}, "log10_reverse_rate_constant_per_second": {"r²SCAN+rVV10": [9.2, 10.0, 10.5], "rev-vdW-DF2": [9.3, 10.1, 10.6], "optB88-vdW": [9.3, 10.0, 10.6], "spread": [0.1, 0.1, 0.1]}, "log10_chance_that_a_colliding_molecule_reacts_before_it_leaves": {"r²SCAN+rVV10": [0.0, 0.0, 0.0], "rev-vdW-DF2": [0.0, 0.0, 0.0], "optB88-vdW": [0.0, 0.0, 0.0], "spread": [0.0, 0.0, 0.0]}, "log10_rate_per_site_per_second": {"r²SCAN+rVV10": [4.4, 4.3, 4.3], "rev-vdW-DF2": [4.4, 4.3, 4.3], "optB88-vdW": [4.4, 4.3, 4.3], "spread": [0.0, 0.0, 0.0]}}]}}, "on_the_layer_with_one_molecule_missing": {"the_layer_alone": {"room_above_the_roomiest_site_Å": 4.3, "work_function_eV": 3.26, "dipole_e_Å": 1.46}, "binding": {"value": {"quantity": "adsorption energy of the whole precursor, which is negative where it binds", "eV": {"r²SCAN+rVV10": -6.86, "optB88-vdW": -5.45, "rev-vdW-DF2": -6.01}, "agreement": "The slab's 3 methods with dispersion agree on the sign, and span 1.41 eV, or 21% of r²SCAN+rVV10's value."}, "held_by": "bonding of its Si to the face's W, bonding of its H to the face's W and bonding of its N to the face's W", "shortest_distances_Å": {"its Si to the face's W": 2.51}, "height_of_its_Si_above_the_undisturbed_layer's_highest_heavy_atom_Å": -2.8, "bader_charge_of_the_bound_molecule_e": -1.84}, "reactions": [{"sort": "scission of its Si–H bond", "equation": "SiH₃(NSi₂H₆) → SiH₂(NSi₂H₆)* + H*", "outcome": "DFT converged a saddle, which in the learned potential leads from the whole precursor to the products. On the way in between the inhibitors, the potential found no hump that lay above both its own top of the reaction and a level 1.1 eV under the gas.", "values": [{"quantity": "energy of the saddle, from the layer and the gas apart", "eV": {"r²SCAN+rVV10": -6.79, "optB88-vdW": -5.39, "rev-vdW-DF2": -5.95}, "agreement": "The slab's 3 methods with dispersion agree on the sign, and span 1.40 eV, or 21% of r²SCAN+rVV10's value."}, {"quantity": "barrier, from the bound precursor to the saddle", "eV": {"r²SCAN+rVV10": 0.08, "optB88-vdW": 0.06, "rev-vdW-DF2": 0.06}, "agreement": "The slab's 3 methods with dispersion span 0.02 eV, about a value near zero."}, {"quantity": "that top less the same reaction's on the clean face, each from its own reactants apart, in its own cell and at its own best site, which needn't be the same one", "eV": {"r²SCAN+rVV10": 0.13, "optB88-vdW": -0.02, "rev-vdW-DF2": 0.04}, "agreement": "The slab's 3 methods with dispersion lie on both sides of zero, and span 0.15 eV, or 115% of r²SCAN+rVV10's value."}, {"quantity": "reaction energy with all the products on the surface, from the layer and the gas apart", "eV": {"r²SCAN+rVV10": -7.21, "optB88-vdW": -5.76, "rev-vdW-DF2": -6.32}, "agreement": "The slab's 3 methods with dispersion agree on the sign, and span 1.45 eV, or 20% of r²SCAN+rVV10's value."}], "states": [{"state": "the reaction's top", "energy_eV": -6.79, "lengths_Å": {"Si127–H128": 2.05, "Si127–W64": 2.51, "H128–W64": 1.78}, "height_of_its_Si_above_the_undisturbed_layer's_highest_heavy_atom_Å": -2.9, "bonded_neighbours_Å": {"W64": "H128 1.78, Si127 2.51, 10 W at 2.70 to 3.19", "Si127": "H129 1.49, H130 1.67, N132 1.83, W64 2.51, W68 2.60, W84 2.71", "H128": "W64 1.78"}, "bader_charges_e": {"W64": 0.18, "Si127": 1.77, "H128": -0.38}, "work_function_eV": 3.31, "dipole_e_Å": 1.42}, {"state": "the products on the surface", "energy_eV": -7.21, "lengths_Å": {"Si127–H128": 3.39, "Si127–W64": 2.49, "H128–W64": 2.03}, "height_of_its_Si_above_the_undisturbed_layer's_highest_heavy_atom_Å": -2.8, "bonded_neighbours_Å": {"W64": "H128 2.03, Si127 2.49, 10 W at 2.71 to 3.18", "Si127": "H129 1.50, H130 1.66, N132 1.84, W64 2.49, W68 2.63, W84 2.73", "H128": "W65 1.90, W64 2.03, W82 2.07"}, "bader_charges_e": {"W64": 0.17, "Si127": 1.63, "H128": -0.5}, "work_function_eV": 3.33, "dipole_e_Å": 1.4}]}, {"sort": "the reaction of a pose as DFT relaxed it", "equation": "SiH₃(NSi₂H₆) → its products* (Si–H parted)", "outcome": "A pose that the learned potential had reached from the gas, with springs keeping the precursor whole, reacted as DFT relaxed it. No barrier before that pose was searched for.", "values": [{"quantity": "reaction energy with all the products on the surface, from the layer and the gas apart", "eV": {"r²SCAN+rVV10": -7.1, "optB88-vdW": -5.76, "rev-vdW-DF2": -6.28}, "agreement": "The slab's 3 methods with dispersion agree on the sign, and span 1.34 eV, or 19% of r²SCAN+rVV10's value."}], "states": [{"state": "the products on the surface", "energy_eV": -7.1, "height_of_its_Si_above_the_undisturbed_layer's_highest_heavy_atom_Å": -2.8, "bonded_neighbours_Å": {"Si127": "H129 1.49, H128 1.71, H130 1.77, N132 1.82, W80 2.52, W81 2.64"}, "bader_charges_e": {"Si127": 2.01}, "work_function_eV": 3.34, "dipole_e_Å": 1.39}], "positions_Å": {"the products on the surface": "W64 2.34 3.87 12.69; W67 5.19 -0.54 12.72; W68 5.07 2.23 12.69; W78 2.88 -4.39 12.65; W80 0.01 -0.04 12.67; W81 -0.19 2.70 12.71; W83 2.71 -1.70 12.68; W84 2.52 1.10 12.61; Si127 0.71 1.25 14.72; H128 0.20 2.87 14.51; H129 0.16 1.22 16.11; H130 0.21 -0.42 14.45; Si131 3.35 -0.45 14.73; N132 2.52 1.17 14.90; Si133 3.47 2.69 14.65; H134 3.47 -1.00 16.12; H135 2.67 -3.01 13.96; H136 4.96 -0.17 14.57; H137 3.81 3.24 16.00; H138 5.04 2.07 14.50; H139 2.23 3.86 14.50"}}], "not_searched": ["No further reaction was searched, since in the learned potential the precursor reacts freely with the face itself."], "note_on_the_rates": "The bound precursor hardly leaves at these temperatures, so its metal is taken up however slowly it then reacts.", "rates": {"celsius": [150, 250, 350], "gas_pressure_Pa": 10, "log10_collisions_with_a_site_per_second": [4.4, 4.3, 4.3], "the_whole_molecule": {"vibrations": "estimated", "entropy_of_adsorption_J_per_mol_K_at_250_C_and_1_bar": -257, "desorption": {"log10_prefactor_per_second_at_250_C": 21.6, "arrhenius_activation_energy_eV_at_250_C": {"r²SCAN+rVV10": 6.97, "rev-vdW-DF2": 6.12, "optB88-vdW": 5.56}, "log10_rate_constant_per_second": {"r²SCAN+rVV10": [-61.5, -45.6, -34.9], "rev-vdW-DF2": [-51.3, -37.4, -27.9], "optB88-vdW": [-44.7, -32.0, -23.4], "spread": [16.8, 13.6, 11.5]}}, "log10_share_of_sites_taken_if_it_did_not_react": {"r²SCAN+rVV10": [0.0, 0.0, 0.0], "rev-vdW-DF2": [0.0, 0.0, 0.0], "optB88-vdW": [0.0, 0.0, 0.0], "spread": [0.0, 0.0, 0.0]}}, "reactions": [{"equation": "SiH₃(NSi₂H₆) → SiH₂(NSi₂H₆)* + H*", "note": "By r²SCAN+rVV10 at 250 °C its H could return within a second, so its rate holds only if that H is carried off.", "vibrations": "from the clean face and estimated", "over_its_transition_state_from_the_bound_molecule": {"log10_prefactor_per_second_at_250_C": 13.1, "log10_rate_constant_per_second": {"r²SCAN+rVV10": [12.4, 12.5, 12.6], "rev-vdW-DF2": [12.6, 12.7, 12.7], "optB88-vdW": [12.5, 12.6, 12.7], "spread": [0.2, 0.2, 0.1]}}, "log10_rate_per_site_per_second_if_it_were_the_only_reaction": {"r²SCAN+rVV10": [4.4, 4.3, 4.3], "rev-vdW-DF2": [4.4, 4.3, 4.3], "optB88-vdW": [4.4, 4.3, 4.3], "spread": [0.0, 0.0, 0.0]}}, {"equation": "SiH₃(NSi₂H₆) → its products* (Si–H parted)", "note": "No barrier was found on the path to its product, so its rate is an upper limit.", "vibrations": "estimated", "log10_chance_that_a_colliding_molecule_reacts_before_it_leaves": {"r²SCAN+rVV10": [0.0, 0.0, 0.0], "rev-vdW-DF2": [0.0, 0.0, 0.0], "optB88-vdW": [0.0, 0.0, 0.0], "spread": [0.0, 0.0, 0.0]}, "log10_rate_per_site_per_second_if_it_were_the_only_reaction": {"r²SCAN+rVV10": [4.4, 4.3, 4.3], "rev-vdW-DF2": [4.4, 4.3, 4.3], "optB88-vdW": [4.4, 4.3, 4.3], "spread": [0.0, 0.0, 0.0]}}]}}, "run_times": ["annealing of the layer with the learned potential PET-MAD and D3(BJ), 2 runs (126 to 147 atoms): 424 to 437 s each on 16 vCPUs (AMD EPYC).", "search for the precursor's poses on the layer with the learned potential PET-MAD and D3(BJ), 2 runs (139 to 160 atoms): 651 to 856 s each on 16 vCPUs (AMD EPYC, Intel Xeon).", "search for the precursor's reaction in the layer with the learned potential PET-MAD and D3(BJ), 2 runs (139 to 160 atoms): 1,216 to 2,971 s each on 16 vCPUs (AMD EPYC, Intel Xeon).", "r²SCAN+rVV10 relaxation of a molecule in the DFT code, with the learned potential PET-MAD choosing the steps (13 atoms): 54 s on 8 vCPUs (Intel Xeon).", "r²SCAN+rVV10 single point of a molecule in the DFT code, with a search for lower electronic states (13 atoms): 48 s on 8 vCPUs (Intel Xeon).", "r²SCAN+rVV10 relaxation, with the learned potential PET-MAD choosing the steps, 7 runs (126 to 160 atoms): 56 to 895 s each on 16 vCPUs (AMD EPYC, Intel Xeon).", "anneals by molecular dynamics, and relaxations with a learned potential, and not DFT, 4 runs (139 to 160 atoms): 122 to 183 s each on one shared H100.", "r²SCAN+rVV10 single point, with a search for lower electronic states, 9 runs (126 to 160 atoms): 612 to 2,080 s each on 16 vCPUs (AMD EPYC, Intel Xeon).", "r²SCAN+rVV10 search for a saddle in the DFT code, with the learned potential PET-MAD choosing the steps, 2 runs (139 to 160 atoms): 298 to 706 s each on 16 vCPUs (AMD EPYC, Intel Xeon).", "rev-vdW-DF2 single point, with a search for lower electronic states, 9 runs (126 to 160 atoms): 476 to 1,313 s each on 16 vCPUs (AMD EPYC, Intel Xeon).", "optB88-vdW single point, with a search for lower electronic states, 9 runs (126 to 160 atoms): 361 to 1,608 s each on 16 vCPUs (AMD EPYC, Intel Xeon).", "rev-vdW-DF2 single point of a molecule in the DFT code, with a search for lower electronic states (13 atoms): 73 s on 8 vCPUs (Intel Xeon).", "optB88-vdW single point of a molecule in the DFT code, with a search for lower electronic states (13 atoms): 73 s on 8 vCPUs (Intel Xeon)."]}